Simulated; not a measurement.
{"formula": "Mg4TiN4", "space_group": "P-1", "property": "Bader charges", "method": {"name": "r²SCAN, with Bader's analysis of the density", "program": "our DFT code", "known_error": "In our tests on over 100 crystals, our DFT code's and VASP's mean charges of an element differed by 0.01 e in the median, and by about 0.3 e at most, in perchlorates, where our DFT code's match a calculation with all the electrons."}, "notes": ["Sites are numbered by element in the order of the structure's list, and are given only where an element's atoms differ by 0.05 e or more.", "A Bader charge is not an oxidation state: in a salt it's usually smaller, and in an alloy it also counts how the atoms share the space.", "Our own script averages the atoms' charges, and gives any maximum of the density on a bond between two like atoms of a non-metal or metalloid to those atoms.", "The remaining notes are on the crystal's structure and ground state.", "The gap in r²SCAN is typically 20 to 30% too narrow, by our tests."], "values": {"mean_charges_e": {"Mg": 1.69, "Ti": 1.95, "N": -2.18}, "charges_of_unlike_sites_e": {"N1": -2.21, "N2": -2.19, "N3": -2.1, "N4": -2.21}, "mean_basin_volumes_Å3": {"Mg": 5.3, "Ti": 8.4, "N": 19.3}}, "structure": {"cell": {"a": 5.424, "b": 5.443, "c": 8.218, "alpha": 70.68, "beta": 83.59, "gamma": 68.87}, "sites": [["Mg", "2i", 0.2267, 0.3235, 0.2957], ["Mg", "2i", 0.2366, 0.5549, 0.9259], ["Mg", "2i", 0.242, 0.9793, 0.0867], ["Mg", "2i", 0.2548, 0.7401, 0.5028], ["Ti", "2i", 0.2222, 0.1072, 0.7301], ["N", "2i", 0.0063, 0.9148, 0.696], ["N", "2i", 0.01, 0.309, 0.8792], ["N", "2i", 0.3404, 0.3196, 0.5267], ["N", "2i", 0.4929, 0.8088, 0.8915]], "relaxed_in": "r²SCAN", "starting_structure": "a calculated one from the Materials Project"}, "ground_state": {"method": "r²SCAN", "program": "our DFT code", "energy_above_hull_meV_per_atom": 34, "magnetic_order": "none"}, "run_times": {"this_property": ["Our DFT code, r²SCAN single point with Bader charges (18 atoms, 196 k-points): 8 s on 16 vCPUs (AMD EPYC)."]}}